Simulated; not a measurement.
{"formula": "LaY2Zn4Si4", "space_group": "Immm", "property": "relaxed structure and formation energy", "method": {"name": "r²SCAN", "program": "dft", "known_error": "On alloys and other crystals with few anions or none in our tests, it missed measured formation enthalpies by 0.05 eV per atom and volumes by 1.5% on average. Its competing phases and elements may have used any of our builds. Put on one zero, their energies agreed within 0.13 meV per atom in nine of ten, but about one magnetic run in fifty ended in another state."}, "notes": ["A learned potential took the relaxation's first steps, and DFT finished it. No distortion of lower symmetry was looked for, except any that an order of spins or orbitals brings, so the crystal may be unstable against one.", "The hull is built from a list of measured and predicted phases of these elements, in the same method. Most of those were relaxed by a learned potential and then loosely by DFT, which in a few left the potential's cell as it was.", "In our tests the cohesive energies of 22 transition metals missed by 0.4 eV per atom on average, and a compound carries its elements' errors in proportion.", "The states at the Fermi level are averaged over about 0.1 eV.", "A label such as Zn1 counts that element's sites, in the structure's order.", "Our list of phases has no other structure of this formula, so none was compared."], "values": {"formation_energy_eV_per_atom": -0.595, "energy_above_hull_meV_per_atom": 35, "cohesive_energy_eV_per_atom": 3.93, "band_gap_eV": 0.0, "states_at_fermi_level_per_eV_per_atom": 0.27, "unenhanced_sommerfeld_coefficient_mJ_per_K2_per_mol_of_atoms": 0.64, "density_g_per_cm3": 5.46, "volume_Å3_per_atom": 19.11, "magnetic_order": "none", "dimensions_of_bonding": 3, "is_polar": false, "nearest_neighbours_Å": {"Zn–Si": 2.33, "Y–Si": 3.14, "La–Zn": 3.15}, "neighbours": {"La": "4 Zn at 3.15 Å and 8 Si at 3.16 Å", "Y": "6 Si at 3.14 Å and 8 Zn (4 at 3.16, 2 at 3.30 and 2 at 3.32 Å)", "Zn1": "4 Si (2 at 2.52 and 2 at 2.53 Å), 4 Zn at 2.93 Å and 4 Y (2 at 3.30 and 2 at 3.32 Å)", "Zn2": "3 Si (1 at 2.33 and 2 at 2.37 Å), 2 La at 3.15 Å and 4 Y at 3.16 Å", "Si1": "2 Zn at 2.37 Å, 1 Si at 2.40 Å, 2 Y at 3.14 Å and 4 La at 3.16 Å", "Si2": "5 Zn (1 at 2.33, 2 at 2.52 and 2 at 2.53 Å) and 4 Y at 3.14 Å"}, "lowest_mixture_of_other_formulas": [{"formula": "Y3Zn2Si4", "space_group": "C2/m", "share_of_atoms": 0.436, "formation_energy_eV_per_atom": -0.728, "structure_is_from": "Alexandria"}, {"formula": "La2Zn6Si3", "space_group": "P-62m", "share_of_atoms": 0.4, "formation_energy_eV_per_atom": -0.476, "structure_is_by_analogy": true}, {"formula": "YZnSi", "space_group": "P6_3/mmc", "share_of_atoms": 0.109, "formation_energy_eV_per_atom": -0.727, "structure_is_by_analogy": true}, {"formula": "La3Zn2Si4", "space_group": "C2/m", "share_of_atoms": 0.054, "formation_energy_eV_per_atom": -0.773, "structure_is_from": "Alexandria"}], "energy_above_that_mixture_meV_per_atom": 35}, "structure": {"cell": {"a": 4.16, "b": 4.12, "c": 24.532}, "sites": [["La", "2a", 0, 0, 0], ["Y", "4j", 0.5, 0, 0.3551], ["Zn", "4i", 0, 0, 0.2498], ["Zn", "4j", 0.5, 0, 0.0964], ["Si", "4i", 0, 0, 0.451], ["Si", "4j", 0.5, 0, 0.1913]], "relaxed_in": "r²SCAN", "before_relaxation": {"source": "a calculated one from the Open Quantum Materials Database", "space_group": "Immm", "cell": {"a": 4.114, "b": 4.137, "c": 24.726}, "sites": [["La", "2a", 0, 0, 0], ["Y", "4j", 0.5, 0, 0.3554], ["Zn", "4i", 0, 0, 0.2502], ["Zn", "4j", 0.5, 0, 0.0959], ["Si", "4i", 0, 0, 0.4515], ["Si", "4j", 0.5, 0, 0.1907]]}}, "notes_on_the_results": {"notes": ["The formation energy is relative to double hcp La, hcp Y (ferromagnetic in r²SCAN, unlike the real metal; the moments lower that metal by about 40 meV per Y atom), hcp Zn and diamond Si.", "No lower state came from starting with parallel spins."]}, "run_times": {"relaxation_and_ground_state": ["The learned potential PET-MAD, first guess at the structure, which DFT may not use (11 atoms): 12 s on 4 vCPUs (AMD EPYC).", "r²SCAN single point, 5 runs (11 atoms): from 12 s (144 k-points, light settings) to 27 s (384 k-points) on 4 vCPUs, summing to 1.7 min.", "r²SCAN relaxation (11 atoms, 200 k-points, 6 steps): 11 s on 16 vCPUs (AMD EPYC).", "r²SCAN single point with band energies (11 atoms, 200 k-points, bands at 174 k-points): 12 s on 16 vCPUs (AMD EPYC).", "Together these used 14 vCPU-minutes."]}}